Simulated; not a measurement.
{"step": "Al(N(CH3)2)(C2H5)2* → Al(N(CH3)2)(C2H5)* + C2H5*", "face": "Al₃Sc(111)", "about": "Part of a network of reactions for the thermal atomic layer deposition of Al3Sc on itself. The slab was cut from the crystal at rev-vdW-DF2's lattice (a = 4.094 Å), and is 7.3 Å thick, with its lowest 50% of atoms held and Al and Sc outermost. In rev-vdW-DF2 it had the lowest surface energy of 9 endings of 5 low-index faces that aren't polar, each in its smallest cell, at chemical potentials midway between those of the film's equilibria with its two neighbouring solids. In rev-vdW-DF2's tests of this slab with Cl, CO and an adatom, a finer k-mesh than the energies' moved an energy of adsorption by up to 0.03 eV (2.3%), a wider cell (where the site was the same) by 0.04 eV (2.8%), and more held layers by 0.11 eV (7.6%), where the percentages are of those energies' mean size.", "method": "Plane-wave PAW DFT in our DFT code. rev-vdW-DF2 made the structures and vibrations, from starts that learned potentials proposed, and r²SCAN+rVV10, optB88-vdW and RPBE are single points on those structures. optB88-vdW is close kin to rev-vdW-DF2, so their agreement shows little, and RPBE has no dispersion, so it binds large fragments too weakly. A star marks what is adsorbed. Each fragment is alone in its cell on a clean face, where a film that grows is crowded and rough. Energies are electronic, with no zero-point energy unless they say so. The slab is Al48Sc16, with its lowest 32 atoms held, in a cell of 1.16 nm² by 27.5 Å, with a dipole correction. Its k-mesh is 2×2 shifted for structures and 3×3 shifted for energies, which are extrapolated from a Gaussian smearing of 0.2 eV. Each energy had a search for lower electronic states. rev-vdW-DF2's also tested for a magnet, and the other methods have spin only where it found one. Wavenumbers are with the slab held still, so by the reduced mass the stretch of a bond to one of its atoms is too low, by up to about half where that atom is much the lighter. Reactants and products are each at their lowest found, and apart, from runs that aren't among those timed here. Free molecules and solids were relaxed in rev-vdW-DF2 too, in cells and meshes of their own, and each method has one cutoff for them and the slab. Atoms count as bonded within 1.22 times the sum of their covalent radii plus 0.1 Å, and hollows of different stacking aren't told apart.", "search": "The learned potential PET-MAD began 18 scans and 40 guesses with the bonds half made, and refined the lowest, which it also tried at 24 other places. Another learned potential climbed from 32 copies of the lowest tops. DFT tried 3 of the lowest paths, and a lower one may exist. Moves between sites and conformers are taken to be faster than the step. One calculator jumped between all these structures, which is the likely cause of any warning on its trajectory's energy.", "known_errors": ["Against 15 barriers of small molecules on Ru, Rh, Ir and NiAl, derived from measurements (three are those of functionals that match molecular beams, one of them RPBE), the mean absolute error was 0.41 eV (46% of the mean size) in rev-vdW-DF2, 0.50 (55%) in r²SCAN+rVV10, 0.35 (39%) in optB88-vdW and 0.16 (18%) in RPBE. On average rev-vdW-DF2 put the 7 from the gas 0.56 eV (77%) too low, the 5 splittings on the surface 0.29 eV (31%) too low and the 3 recombinations 0.28 eV (22%) too high. In rev-vdW-DF2, 29 differences between them of over 0.2 eV (0.87 on average) were 58% off, and 86% had the right sign. So rev-vdW-DF2 missed our pass mark (0.2 eV and 25%, with differences under 50% off and 85% right in sign). RPBE met it. Trends between faces are barely tested. No measured case had a halogen, a precursor or a large ligand, or was on Mo or a silicide.", "In all 26 whole reactions that were checked against tabulated enthalpies (of metal halides, carbonyls and RuO₄), all four methods put the way from the gaseous precursor to the film too far uphill, by a mean 1.6 to 1.9 eV a molecule (47% to 57% of the mean size). Their spread doesn't show this error, and how it's shared among the steps is unknown.", "A random 162 steps were searched again on PET-MAD alone, about three times as hard and from another seed. In rev-vdW-DF2 its top was over 0.1 eV lower (about 14% of a typical barrier) in 24, and that much higher in 11. Only 10 of the lower ones were converged saddles that lead to the products, and those were at most 0.5 eV lower.", "As a test of the program alone, VASP made r²SCAN+rVV10 single points on the same structures for 1099 steps of smaller fragments without spin. Its barriers differed from our DFT code's by a mean 0.004 eV (0.6% of their mean size), and by at most 0.03."], "outcome": "The top is a saddle that was converged on DFT's forces, with a negative curvature along its mode. DFT relaxations from its two sides gave the structures before and after it. Those could stop at 0.05 eV/Å, so either may be a shelf and no true minimum.", "top_above_the_reactants_eV": {"rev-vdW-DF2": 0.5, "r²SCAN+rVV10": 0.5, "optB88-vdW": 0.54, "RPBE": 0.54, "range": "0.04 eV, 8% of their mean size (0.04 eV without RPBE)"}, "top_above_the_free_molecule_eV": {"rev-vdW-DF2": -1.36, "r²SCAN+rVV10": -1.47, "optB88-vdW": -1.4, "RPBE": 0.24, "range": "1.71 eV, 153% of their mean size (0.11 eV without RPBE)", "signs": "differ, but only by RPBE's"}, "reaction_energy_eV": {"rev-vdW-DF2": -0.15, "r²SCAN+rVV10": -0.22, "optB88-vdW": -0.07, "RPBE": -0.23, "range": "0.16 eV, 96% of their mean size (0.15 eV without RPBE)", "signs": "agree"}, "rates": {"about": "By transition-state theory, at kT/h over the highest in free energy of the top and the two sides, with no tunnelling, diffusion or count of equivalent paths. Where two fragments meet, a constant is per site, and is to be multiplied by both coverages. The adsorbate's atoms vibrate harmonically on a rigid slab, with imaginary modes and those under 50 cm⁻¹ raised to that, which understates the entropy of what is loosely bound.", "°C": [200, 300, 400], "forward": {"rev-vdW-DF2_zero_point_change_to_the_top_eV": -0.03, "rev-vdW-DF2_prefactor_over_the_top_at_300_°C_per_s": "6.3e+12", "log10_rate_constant_per_s": {"rev-vdW-DF2": [7.8, 8.7, 9.3], "r²SCAN+rVV10": [7.8, 8.7, 9.3], "optB88-vdW": [7.4, 8.4, 9.0], "RPBE": [7.4, 8.4, 9.1], "range": [0.4, 0.3, 0.3], "range_without_RPBE": [0.4, 0.3, 0.3]}}, "backward": {"rev-vdW-DF2_zero_point_change_to_the_top_eV": -0.01, "rev-vdW-DF2_prefactor_over_the_top_at_300_°C_per_s": "2.3e+12", "log10_rate_constant_per_s": {"rev-vdW-DF2": [5.5, 6.7, 7.5], "r²SCAN+rVV10": [4.8, 6.1, 7.0], "optB88-vdW": [5.9, 7.1, 7.8], "RPBE": [4.3, 5.7, 6.7], "range": [1.6, 1.4, 1.1], "range_without_RPBE": [1.1, 1.0, 0.8]}}, "from_the_gas": {"about": "Of an ideal gas that is trapped at every collision, and then either leaves or takes this step, on 15 sites a nm².", "collisions_per_site_and_s_at_10_Pa": [7100.0, 6500.0, 6000.0], "log10_chance_per_collision": {"rev-vdW-DF2": [0.0, 0.0, 0.0], "r²SCAN+rVV10": [0.0, 0.0, 0.0], "optB88-vdW": [0.0, 0.0, 0.0], "RPBE": [-9.7, -9.2, -8.7], "range": [9.7, 9.2, 8.7], "range_without_RPBE": [0.0, 0.0, 0.0]}}}, "in_rev-vdW-DF2": {"apart": {"Al(N(CH3)2)(C2H5)2*": "Al to 2 Al and 1 Sc; C to 1 Sc; H to 1 Sc; N to 1 Al", "Al(N(CH3)2)(C2H5)*": "Al to 2 Al and 1 Sc; N to 1 Sc", "C2H5*": "C to 1 Al and 1 Sc; C to 1 Sc"}, "along_the_path": {"before": {"eV_against_the_top_on_the_structures_mesh": -0.45, "parting_Al1–C2_Å": 2.02, "bonded": "Al to 2 Al and 1 Sc; N to 1 Sc"}, "top": {"eV_against_the_top_on_the_structures_mesh": 0.0, "parting_Al1–C2_Å": 2.77, "bonded": "Al to 2 Al and 1 Sc; C to 1 Al; C to 1 Sc; N to 1 Sc"}, "after": {"eV_against_the_top_on_the_structures_mesh": -0.44, "parting_Al1–C2_Å": 4.57, "bonded": "Al to 2 Al and 1 Sc; C to 1 Al and 1 Sc; C to 1 Sc; N to 1 Sc"}}, "at_the_top": {"bonds_to_the_slab_Å": {"Al1–Al(s)": [2.59, 2.87], "Al1–Sc(s)": [2.88], "C2–Al(s)": [2.15], "C5–Sc(s)": [2.8], "N20–Sc(s)": [2.38]}, "own_bonds_Å": {"C2–C5": 1.53, "Al1–C9": 1.99, "C9–C12": 1.53, "Al1–N20": 1.9, "C16–N20": 1.47, "N20–C21": 1.48}, "bader_charge_e": -1.1, "bader_charges_e": {"Al1": 1.25, "C2": -0.61, "C5": -0.04, "C9": -0.65, "C12": 0.04, "C16": 0.31, "N20": -1.4, "C21": 0.29}, "work_function_eV": {"clean": 4.43, "with_it": 3.72}, "d_band_centre_of_the_bonded_atoms_when_clean_eV": 1.95, "largest_move_of_a_slab_atom_Å": 0.24, "wavenumbers_cm-1": "103i 45 63 77 91 97 107 131 157 164 170 183 209 230 234 258 272 282 286 342 357 417 509 529 577 606 882 895 896 931 936 977 992 1021 1074 1087 1124 1145 1164 1202 1211 1226 1326 1351 1356 1381 1391 1408 1416 1425 1429 1431 1433 1445 1448 1476 2773 2822 2859 2863 2883 2888 2899 2911 2916 2925 2932 2950 2952 2967 2976 3004", "structure_Å": "Al1 0.00 0.00 2.15; C2 2.21 1.66 2.23; H3 1.61 1.18 3.03; H4 2.00 2.74 2.36; C5 3.67 1.37 2.56; H6 3.91 1.46 3.63; H7 3.99 0.35 2.26; H8 4.35 2.12 2.07; C9 0.45 -1.11 3.73; H10 0.74 -0.44 4.56; H11 -0.50 -1.57 4.04; C12 1.51 -2.20 3.53; H13 2.48 -1.79 3.21; H14 1.20 -2.92 2.76; H15 1.69 -2.78 4.45; C16 -1.03 2.59 3.08; H17 -0.16 3.08 2.61; H18 -0.80 2.42 4.15; H19 -1.88 3.29 3.01; N20 -1.35 1.32 2.39; C21 -2.51 0.73 3.09; H22 -2.32 0.65 4.18; H23 -3.41 1.37 2.94; H24 -2.75 -0.26 2.69; Sc(s) -1.39 1.36 0.01; Al(s) 1.55 1.42 0.20; Al(s) 0.11 -1.17 -0.16; Sc(s) 4.44 1.36 -0.14"}}, "notes": ["No barrier was sought between the gas and its adsorbed state."], "run_times": ["a search for a fragment's poses with the learned potential PET-MAD (88 atoms): 995 s on 16 vCPUs (AMD EPYC).", "a search for a step's saddles with the learned potential PET-MAD (88 atoms): 1,920 s on 16 vCPUs (Intel Xeon).", "rev-vdW-DF2 search for a saddle and its ends in our DFT code, with the learned potential PET-MAD choosing the steps, 2 runs (88 atoms): 542 to 556 s each on 16 vCPUs (AMD EPYC).", "rev-vdW-DF2 relaxation of a slab in our DFT code (64 atoms): 17 s on 16 vCPUs (AMD EPYC).", "rev-vdW-DF2 single point on a slab in our DFT code, with a search for lower electronic states, 3 runs (64 to 88 atoms): 16 to 152 s each on 16 vCPUs (AMD EPYC).", "r²SCAN+rVV10 single point on a slab in our DFT code, with a search for lower electronic states, 2 runs (64 to 88 atoms): 87 to 123 s each on 16 vCPUs (AMD EPYC).", "optB88-vdW single point on a slab in our DFT code, with a search for lower electronic states, 2 runs (64 to 88 atoms): 23 to 32 s each on 16 vCPUs (AMD EPYC).", "RPBE single point on a slab in our DFT code, with a search for lower electronic states, 2 runs (64 to 88 atoms): 19 to 23 s each on 16 vCPUs (AMD EPYC).", "searches for saddles and their ends with a learned potential, and not DFT (88 atoms): 25 s on one shared H100.", "rev-vdW-DF2 force constants of an adsorbate by finite differences in our DFT code, 4 runs (88 atoms): 344 to 594 s each on 16 vCPUs (AMD EPYC)."]}